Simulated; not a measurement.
{"formula": "Bi4O3(BO3)2", "space_group": "P2_1/c", "property": "relaxed structure and ground state", "method": {"name": "r²SCANh", "program": "dft", "in_general": "The crystal is relaxed with density functional theory in a plane-wave PAW code, using r²SCANh, a hybrid of r²SCAN with a tenth of exact exchange, with spin. DFT starts from a learned potential's guess (PET-MAD or PET-OMat) where that lies near the starting structure, and from the starting structure too where the guess goes far. A few collinear magnetic orders are tried wherever a moment survives, and the relaxation keeps the starting symmetry unless such an order lowers it. All this is at 0 K, for perfectly ordered crystals, without zero-point energy, spin–orbit coupling, a Hubbard U or long-range dispersion forces. Here r²SCAN relaxes each crystal first and searches its magnetic orders. r²SCANh then relaxes it again on a coarser k-mesh, and its energy is corrected to the usual mesh by the change that r²SCAN shows between the two. That leaves an error of about 2 meV per atom in an insulator, and up to 20 in a metal. Where both functionals give a crystal no moments and a gap of over 0.15 eV, and r²SCAN shows that the coarser mesh displaces its structure, that is corrected in the same way.", "caveats": ["Spin–orbit coupling, which is left out, may narrow this gap. In our tests on 266 insulators with bismuth, pooled over methods from PBE and r²SCAN to hybrids and G₀W₀, it took 0.45 eV off the gap in the median, and up to 1.7."]}, "structure": {"cell": {"a": 11.104, "b": 6.64, "c": 11.05, "beta": 91.01}, "sites": [["Bi", "4e", 0.0042, 0.0781, 0.158], ["Bi", "4e", 0.1566, 0.5661, 0.0199], ["Bi", "4e", 0.3053, 0.0506, 0.9902], ["Bi", "4e", 0.4927, 0.0166, 0.3469], ["B", "4e", 0.2523, 0.2347, 0.7658], ["B", "4e", 0.2748, 0.7403, 0.2452], ["O", "4e", -0.0011, 0.6065, 0.8965], ["O", "4e", 0.117, 0.5981, 0.5034], ["O", "4e", 0.1582, 0.6786, 0.2201], ["O", "4e", 0.1793, 0.2305, 0.8665], ["O", "4e", 0.2129, 0.1845, 0.1583], ["O", "4e", 0.3122, 0.7144, 0.8603], ["O", "4e", 0.3518, 0.7493, 0.6479], ["O", "4e", 0.3648, 0.1558, 0.7826], ["O", "4e", 0.4212, 0.1539, 0.5133]], "relaxed_in": "r²SCANh", "starting_structure": "a measured one from the Crystallography Open Database", "before_relaxation": {"space_group": "P2_1/c", "cell": {"a": 11.107, "b": 6.627, "c": 11.044, "beta": 91.04}, "sites": [["Bi", "4e", 0.0022, 0.0768, 0.1592], ["Bi", "4e", 0.157, 0.5622, 0.0187], ["Bi", "4e", 0.3053, 0.0476, 0.9915], ["Bi", "4e", 0.492, 0.0177, 0.3469], ["B", "4e", 0.2514, 0.2352, 0.7668], ["B", "4e", 0.2712, 0.742, 0.2476], ["O", "4e", 0.0024, 0.6053, 0.8942], ["O", "4e", 0.1194, 0.6055, 0.502], ["O", "4e", 0.16, 0.6795, 0.2197], ["O", "4e", 0.1788, 0.2291, 0.8674], ["O", "4e", 0.2108, 0.1861, 0.1593], ["O", "4e", 0.3112, 0.7092, 0.8597], ["O", "4e", 0.353, 0.7461, 0.6465], ["O", "4e", 0.3642, 0.1565, 0.7818], ["O", "4e", 0.4203, 0.1528, 0.5125]]}}, "values": {"volume_Å3_per_atom": 13.58, "density_g_per_cm3": 8.17, "formation_energy_eV_per_atom": -1.74, "band_gap_eV": 3.99, "least_direct_gap_eV": 3.99, "magnetic_order": "none"}, "measured": ["Measured at an unlisted temperature: a = 11.107 Å, b = 6.627 Å, c = 11.044 Å and β = 91.04° (Hyman and Perloff, Acta Crystallographica B, 1972; COD 2105402). The relaxed volume is 0.2% larger. In the measured cell, the relaxed fractional coordinates put every atom within 0.06 Å of its measured place."], "notes_on_the_results": {"notes": ["Relaxed Bi₄O₃(BO₃)₂: space group P2_1/c, 60 atoms in the primitive cell, 13.58 Å³ per atom, 8.17 g/cm³", "Neighbours: Bi1 has 7 O (5 at 2.18 to 2.44 and 2 at 2.90 to 2.91 Å) [2 more O at 3.22 to 3.25 Å]. Bi2 has 8 O (4 at 2.22 to 2.33 and 4 at 2.68 to 3.02 Å) [1 more O at 3.28 Å]. Bi3 has 7 O at 2.28 to 2.69 Å. Bi4 has 6 O at 2.13 to 2.69 Å [1 more O at 3.21 Å]. B1 and B2 have 3 O at 1.36 to 1.39 Å. O1 has 4 Bi (3 at 2.18 to 2.28 and 1 at 2.91 Å). O2 has 4 Bi at 2.22 to 2.44 Å. O3 has 1 B at 1.38 Å and 2 Bi at 2.33 and 2.37 Å. O4 and O7 have 1 B at 1.39 Å and 3 Bi (1 at 2.28 to 2.32 and 2 at 2.69 to 2.90 Å). O5 has 1 B at 1.37 Å and 3 Bi (1 at 2.32, 1 at 2.42 and 1 at 3.02 Å). O6 and O8 have 1 B at 1.36 Å and 3 Bi at 2.44 to 2.69 Å. O9 has 3 Bi (1 at 2.13, 1 at 2.21 and 1 at 2.36 Å). The shortest Bi–B distance is 2.82 Å and Bi–Bi 3.39 Å.", "Formation energy: −1.740 eV per atom, from rhombohedral Bi (space group R-3m), α-rhombohedral B (space group R-3m) and O₂ molecules.", "Magnetism: no moments.", "r²SCAN had relaxed the crystal to 13.65 Å³ per atom.", "Band gap (r²SCANh): 3.99 eV, direct, at Γ. Spin–orbit coupling, which is left out, may narrow this gap. In our tests on 266 insulators with bismuth, pooled over methods from PBE and r²SCAN to hybrids and G₀W₀, it took 0.45 eV off the gap in the median, and up to 1.7. On this structure r²SCAN's gap is 3.31 eV, and direct."]}, "run_times": {"this_calculation": ["The learned potential PET-MAD, first guess at the structure, which DFT may not use (60 atoms): 16 s on 4 vCPUs (AMD EPYC).", "r²SCAN single point, 3 runs (60 atoms): from 16 s (12 k-points, spin-polarised) to 48 s (54 k-points) on 16 vCPUs, summing to 96 s.", "r²SCAN single point (60 atoms, 4 k-points): 28 s on 4 vCPUs (Intel Xeon).", "r²SCAN relaxation (60 atoms, 12 k-points, 9 steps): 43 s on 16 vCPUs (Intel Xeon).", "r²SCANh relaxation (60 atoms, 4 k-points, 9 steps): 2.0 min on 16 vCPUs (AMD EPYC).", "r²SCAN single point with band energies, 2 runs (60 atoms, 12 k-points): 17 s (bands at 5 k-points) and 36 s (bands at 58 k-points) on 16 vCPUs (AMD EPYC).", "r²SCANh single point (60 atoms, 12 k-points): 44 s on 32 vCPUs (Intel Xeon).", "Together these used 1.8 vCPU-hours."]}}